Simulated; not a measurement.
{"formula": "Ni8InSn2", "space_group": "Immm", "property": "electric field gradients and quadrupole couplings", "method": {"name": "r²SCAN", "program": "our DFT code", "known_error": "In our tests on 74 crystals, none a known magnet or with a U, 83 quadrupole couplings lay typically 10% from the measured ones, but small ones can be far off, and in four salts with nearly degenerate d orbitals Fe's Mössbauer splittings were mostly 1.6 to 3 times too large."}, "notes": ["The gradients are for atoms at rest. Vzz is the tensor's principal value of largest size. A coupling is the size of eQVzz/h, for the isotope's tabulated quadrupole moment Q (Stone, IAEA, INDC(NDS)-0833, 2021). A site's number counts its element's sites in the structure's order.", "Spin–orbit coupling is left out, which can move the gradients at and beside In and Sn. In our tests it moved some heavy elements' by next to nothing, and Bi's in Bi₂Se₃ by over half.", "The gradients are those of the magnetic state, whose order, uneven filling of the orbitals or slight distortion can give a site a gradient or an asymmetry that the structure's symmetry forbids. Where it makes a site's atoms differ, the largest is given. An NQR line leaves out the hyperfine field of that order, which would split it."], "caution": "Some of these results are doubtful; see the notes after them.", "values": {"sites": {"Ni1": {"Vzz_1e21_V_per_m2": 2.9, "asymmetry": 0.05, "isotope": "61Ni", "quadrupole_coupling_size_MHz": 11.4, "highest_NQR_line_MHz": 5.68}, "Ni2": {"Vzz_1e21_V_per_m2": -2.41, "asymmetry": 0.21, "isotope": "61Ni", "quadrupole_coupling_size_MHz": 9.45, "highest_NQR_line_MHz": 4.76}, "Ni3": {"Vzz_1e21_V_per_m2": 2.28, "asymmetry": 0.19, "isotope": "61Ni", "quadrupole_coupling_size_MHz": 8.93, "highest_NQR_line_MHz": 4.49}, "In": {"Vzz_1e21_V_per_m2": -3.64, "asymmetry": 0.42, "Vzz_axis": "along b", "isotope": "115In", "quadrupole_coupling_size_MHz": 67.9, "highest_NQR_line_MHz": 11.2}, "Sn": {"Vzz_1e21_V_per_m2": -8.87, "asymmetry": 0.18}}}, "structure": {"cell": {"a": 3.652, "b": 7.326, "c": 11.026}, "sites": [["Ni", "4g", 0, 0.2435, 0], ["Ni", "4i", 0, 0, 0.1737], ["Ni", "8l", 0, 0.2538, 0.3295], ["In", "2b", 0, 0.5, 0.5], ["Sn", "4j", 0.5, 0, 0.3472]], "relaxed_in": "r²SCAN", "starting_structure": "a calculated one from the Alexandria database"}, "ground_state": {"method": "r²SCAN", "program": "our DFT code", "energy_above_hull_meV_per_atom": 90, "magnetic_order": "ferromagnetic", "kind_of_order_is_decided_in_this_method": false}, "notes_on_the_results": {"notes": ["By Löwdin's projections, In's p orbital along the axis of Vzz holds 0.95 electrons, and the two across it 0.87 each on average. These counts move charge from anions to cations, so they compare only between sites with like neighbours, and to about 0.03 electron. In our tests an imbalance of under 0.2 electron followed the gradient poorly.", "The gradient at Ni1, Ni2 and Ni3 is less sure than the known error says. In our repeats of gradients over 0.3 × 10²¹ V/m² that passed our other checks, our DFT code's and VASP's sizes differed by over a quarter at 17 of 48 sites of Ni and 12 of 44 of Ir, against 4% of all others.", "At Ni1, Ni2, Ni3 and Sn, a coarser mesh of k-points may change the gradient by up to a quarter, or by 0.04 × 10²¹ V/m² where it is small.", "The remaining notes are on the crystal's structure and ground state.", "The magnetic order is undecided, since the lowest states are too close to rank with confidence. DFT often gives a metal weak moments that the real one lacks, so this one's may not be real."]}, "run_times": {"this_property": ["Our DFT code, r²SCAN single point with electric field gradients, 2 runs (11 atoms, spin-polarised): 2.7 min (675 k-points) and 4.0 min (1,152 k-points) on 16 vCPUs (Intel Xeon).", "Our DFT code, r²SCAN single point (11 atoms, 675 k-points, spin-polarised): 4.5 min on 16 vCPUs (Intel Xeon).", "Together these used 3.0 vCPU-hours."]}}